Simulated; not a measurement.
{"formula": "Ca2YZn", "space_group": "P4mm", "property": "a calculation that gave no result", "of": {"calculation": "the spins' linear response", "settings": {"transition": "Curie", "functional": "r2SCAN"}}, "method": {"name": "the spins' linear response, for the crystal as relaxed in r²SCAN", "program": "dft"}, "caution": "The crystal's structure or ground state is in some doubt; see the notes after the results.", "structure": {"cell": {"a": 3.658, "c": 9.47}, "sites": [["Ca", "1a", 0, 0, 0], ["Ca", "1b", 0.5, 0.5, 0.3329], ["Y", "1a", 0, 0, 0.6337], ["Zn", "1b", 0.5, 0.5, 0.799]], "relaxed_in": "r²SCAN", "starting_structure": "a calculated one from the Alexandria database"}, "ground_state": {"method": "r²SCAN", "program": "dft", "energy_above_hull_meV_per_atom": 60, "magnetic_order": "ferromagnetic"}, "notes_on_the_results": {"notes": ["The calculation in r²SCAN gave no ordering temperature. The response couldn't be completed, as happens where a moment dies on the finer mesh or the state is unstable, so there are no values.", "The remaining notes are on the crystal's structure and ground state.", "DFT often gives a metal weak moments that the real one lacks, so this one's may not be real."]}, "run_times": {"this_calculation": ["r²SCAN single point (4 atoms, 128 k-points, spin-polarised, light settings): 13 s on 4 vCPUs (AMD EPYC).", "r²SCAN single point with exchange couplings, stopped by an error (4 atoms, 1,000 k-points, spin-polarised): 48 s on 16 vCPUs (AMD EPYC).", "Together these used 14 vCPU-minutes."]}}